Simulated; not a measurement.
{"formula": "Ba4YZn5", "space_group": "P4/mmm", "property": "orbital make-up of the electronic states", "method": {"name": "r²SCAN, with Löwdin's projections of the states", "program": "our DFT code", "known_error": "In our tests on 61 crystals, our DFT code and VASP agreed within 0.05 eV on a centre and 1 point on a share nine times in ten, but another choice of orbitals often changes a share by 10 to 60% of itself, and typically moves a centre by 0.1 eV, or by 0.3 for an early metal's d and 0.7 for a metal's p."}, "notes": ["Our DFT code projects the states on free atoms' orbitals, made orthogonal by Löwdin's method, and our own script averages over energy, so counts and shares are approximate.", "A shell's centre is the mean energy of the middle 80% of its filled states, over all its element's atoms, and its marks are the means around their 10% and 90% points. Its count includes its share of the bonds, so a formally empty shell has one too.", "In our tests against measurement (in arXiv:1505.05245 and arXiv:2007.11150), r²SCAN put the d states of Zn and Cd 1.6 to 3.2 eV too high.", "Energies are from the Fermi level, and states are counted down to −17 eV. A shell may have gaps between its marks, so its centre is a mean and needn't be a level. Weight in a distant band can pull a mark far out, and the centre too.", "Densities of states are of both spins, and are converged to about 5%, except beside narrow peaks and in dips. Those at the Fermi level are averaged over about 0.1 eV, so beside a steep edge they take in its tail.", "The rest of the states lies in shells that aren't named, such as most elements' outer s, or in no orbital, as between the atoms. Most metals' empty p shells aren't projected on, so their neighbours' counts and shares take in part of that weight.", "The empty d shell of Ba is projected on for the shares, and not for the counts.", "The d shells of Ba and Y are wide enough to take in part of the neighbours' states, so their weight in the filled states and at the Fermi level can be too high.", "These states are calculated without spin–orbit coupling, which would split Ba 5p."], "caution": "The crystal's structure or ground state is in some doubt; see the notes after the results.", "values": {"filled_shells": {"Ba 5p": {"electrons_per_atom": 6.0, "centre_eV": -14.06, "lower_mark_eV": -14.4, "upper_mark_eV": -13.7}, "Y 4d": {"electrons_per_atom": 2.6, "centre_eV": -1.5, "lower_mark_eV": -4.7, "upper_mark_eV": -0.2}, "Zn 3d": {"electrons_per_atom": 10.0, "centre_eV": -7.21, "lower_mark_eV": -7.3, "upper_mark_eV": -7.1}}, "states_at_the_fermi_level_per_eV_per_atom": 0.72, "mean_states_per_eV_per_atom_in_ranges_from_the_fermi_level": {"−1.5 to 0 eV": 0.68, "−0.3 to 0 eV": 0.86, "0 to 0.3 eV": 0.67, "0 to 1.5 eV": 0.76}, "shares_at_the_fermi_level_percent": {"Ba 5d": 50, "Y 4d": 17, "Zn 3d": 1, "the rest": 33}, "states_at_the_fermi_level_per_eV_per_atom_of_its_element": {"Ba 5d": 0.89, "Y 4d": 1.22, "Zn 3d": 0.008}}, "structure": {"cell": {"a": 3.938, "c": 20.022}, "sites": [["Ba", "2g", 0, 0, 0.1853], ["Ba", "2g", 0, 0, 0.3954], ["Y", "1a", 0, 0, 0], ["Zn", "1d", 0.5, 0.5, 0.5], ["Zn", "2h", 0.5, 0.5, 0.0696], ["Zn", "2h", 0.5, 0.5, 0.2922]], "relaxed_in": "r²SCAN", "starting_structure": "a guess, made by putting other elements into a known structure and scaling its cell"}, "ground_state": {"method": "r²SCAN", "program": "our DFT code", "energy_above_hull_meV_per_atom": 84, "magnetic_order": "none"}, "notes_on_the_results": {"notes": ["Within 1.5 eV of the Fermi level the density of states, per eV and atom and averaged over about 0.1 eV, is highest (1.02) at −0.40 eV. It stays above half of that from −0.97 to +1.38 eV. Within 1.5 eV of the Fermi level it is lowest (0.17) at the lower end of that range.", "The remaining notes are on the crystal's structure and ground state.", "The crystal's relaxation moved far from the starting structure."]}, "run_times": {"this_property": ["Our DFT code, r²SCAN single point with density of states, 2 runs (10 atoms, 243 k-points, 1,156-point k-mesh for the density of states): 21 to 25 s each on 16 vCPUs (AMD EPYC).", "Of these, the runs added for the analysis of the shells (methods run: r²SCAN) used 5.6 vCPU-minutes.", "Of these, the runs added for the analysis of the Fermi level (methods run: r²SCAN) used 6.7 vCPU-minutes.", "A calculation may also rest on runs that weren't added for it."]}}